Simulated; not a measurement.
{"formula": "CaNb3O8", "space_group": "Cm", "property": "surface energy and work function", "of": {"face": "(1 0 0)", "terminations": ["half a plane of Ca, with O at 0.80 Å beneath it as cut", "half a plane of Ca, with O at 0.71 Å beneath it as cut"]}, "method": {"name": "r²SCAN on a slab", "program": "dft", "known_error": "In our r²SCAN tests on four faces of Fe and Ni, work functions were 0.25 to 1.0 eV too low, and Fe's mean surface energy matched measurement; other magnets' are untested."}, "notes": ["The slab was started in the crystal's magnetic order, and no other was tried at the face.", "The surface stress is rough: in our test on one face of a metal, it went from 0.8 to 1.9 N/m with the mesh and the thickness.", "The cut leaves half of one plane on each side, and a face that ends in a whole plane can have very different values.", "The cut breaks 11.1 Ca–O (2.18 to 2.54 Å) and 7.4 Nb–O (2.14 to 2.19 Å) bonds per nm², for the two new faces together.", "The slab's two sides differ, so its energy and stress are their means, and any pair of numbers is in the order of the terminations.", "The slab is bare and stoichiometric. A learned potential (PET-OMat) chose its cut and starting positions, from which r²SCAN relaxed it, with its middle held. A reconstruction may have been missed, and no other thickness was tried.", "The remaining notes are on the crystal's structure and ground state.", "Without a U, r²SCAN can turn an insulating oxide or halide with moments into a metal.", "r²SCAN can give a metal moments that are too large, or that the real one lacks, and can choose the wrong order."], "caution": "Some of these results are doubtful; see the notes after them.", "values": {"mean_surface_energy_J_per_m2": 0.99, "work_function_eV": [2.58, 3.08], "mean_tensile_surface_stress_averaged_over_directions_N_per_m": 2.6, "outer_atoms_move_out_from_slab_middle_A": [{"Ca": -0.19}, {"Ca": -1.17}]}, "structure": {"cell": {"a": 13.183, "b": 3.917, "c": 6.931, "beta": 105.27}, "sites": [["Ca", "2a", 0, 0, 0], ["Nb", "2a", 0.0973, 0, 0.5838], ["Nb", "2a", 0.2967, 0, 0.0075], ["Nb", "2a", 0.3896, 0, 0.5821], ["O", "2a", 0.0719, 0, 0.3218], ["O", "2a", 0.1514, 0, 0.914], ["O", "2a", 0.2503, 0, 0.6389], ["O", "2a", 0.3388, 0, 0.2988], ["O", "2a", 0.4255, 0, 0.9027], ["O", "2a", 0.5555, 0, 0.6101], ["O", "2a", 0.8161, 0, 0.0097], ["O", "2a", 0.937, 0, 0.62]], "relaxed_in": "r²SCAN", "starting_structure": "a calculated one from the Alexandria database", "slab": {"atoms": 48, "thickness_A": 12.7, "surface_cell": {"a": 6.93, "b": 7.83, "gamma": 90.0}}}, "ground_state": {"method": "r²SCAN", "program": "dft", "energy_above_hull_meV_per_atom": 97, "magnetic_order": "ferromagnetic", "kind_of_order_is_decided_in_this_method": false}, "notes_on_the_results": {"notes": ["Relaxing moves Ca atoms by up to 2.3 Å, so the values are of a face that has rearranged, and may no longer end as it was cut.", "The remaining notes are on the crystal's structure and ground state.", "The magnetic order is undecided, since the lowest states are too close to rank with confidence.", "The gap depends on the order: in r²SCAN and on the same k-points, another state, with opposed spins and no net moment, has a gap of 0.26 eV."]}, "run_times": {"this_property": ["The learned potential PET-OMat, first guess at the structure, which DFT may not use (12 atoms): 13 s on 4 vCPUs (AMD EPYC).", "The learned potential PET-OMat, screening and relaxations of candidate slabs, 3 runs (at most 96 atoms): from 69 s (1 face) to 6.8 min (15 faces) on 16 vCPUs, summing to 10 min.", "r²SCAN relaxation in a fixed cell, 3 runs (spin-polarised, cell with vacuum): from 86 s (24 atoms, 60 k-points, 8 steps) to 16 min (48 atoms, 30 k-points, 15 steps) on 16 vCPUs (Intel Xeon), summing to 22 min.", "r²SCAN single point (24 atoms, 112 k-points, spin-polarised, cell with vacuum): 4.9 min on 4 vCPUs (AMD EPYC 9R45).", "r²SCAN single point, 5 runs (spin-polarised): from 2.1 min (12 atoms, 1,120 k-points) to 15 min (48 atoms, 56 k-points, cell with vacuum) on 16 vCPUs, summing to 35 min.", "r²SCAN single point with band energies (72 atoms, 40 k-points, bands at 17 k-points, spin-polarised, cell with vacuum): 6.3 min on 16 vCPUs (Intel Xeon).", "Together these used 20 vCPU-hours.", "These runs were for 3 cuts of its faces together."]}}